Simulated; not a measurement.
{"formula": "Zr3Ti2Zn", "space_group": "P4/mmm", "property": "magnetic moments under pressure", "method": {"name": "r²SCAN, from cells of slightly less and more volume with the shape and atoms relaxed, at 0 K", "program": "dft", "known_error": "In our tests of r²SCAN on three strongly magnetic metals, the net moment's fall with pressure was within 12% of the measured one in two of them, but three times too small in YFe₂, and in 29 crystals whose d ln m/d ln V was 1 or more, another meta-GGA found no magnetic order in half, and typically differed by a factor of two in the rest."}, "notes": ["The remaining notes are on the crystal's structure and ground state.", "r²SCAN can give a metal moments that are too large, or that the real one lacks, and can choose the wrong order."], "caution": "The crystal's structure or ground state is in some doubt; see the notes after the results.", "values": {"log_moment_slope_with_log_volume": 0.94, "hydrostatic_bulk_modulus_GPa": 96.3}, "structure": {"cell": {"a": 3.418, "c": 10.254}, "sites": [["Zr", "1a", 0, 0, 0], ["Zr", "2g", 0, 0, 0.3407], ["Ti", "2h", 0.5, 0.5, 0.1712], ["Zn", "1d", 0.5, 0.5, 0.5]], "relaxed_in": "r²SCAN", "starting_structure": "a calculated one from the Alexandria database"}, "ground_state": {"method": "r²SCAN", "program": "dft", "energy_above_hull_meV_per_atom": 34, "magnetic_order": "antiferromagnetic"}, "notes_on_the_results": {"notes": ["With 2% less and more volume (steps of 0.02 in ln V), and the shape and atoms relaxed, in the same magnetic order, the pressure changes by +1.99 and −1.86 GPa, which is a bulk modulus of 96.3 GPa. Each 1% of volume changes a by 0.29% and c by 0.43%.", "The integral of the spin density's size, which is 0.74 μB per atom, changes by −1.90% when squeezed and by +1.85% when stretched, so d ln m/d ln V is 0.94.", "The remaining notes are on the crystal's structure and ground state.", "The crystal's relaxation moved far from the starting structure."]}, "run_times": {"this_property": ["r²SCAN relaxation in a fixed cell, 5 runs (12 atoms, 400 k-points, spin-polarised): from 18 s (1 step) to 38 s (3 steps) on 16 vCPUs (AMD EPYC), summing to 2.1 min."]}}